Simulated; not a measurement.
{"formula": "OsGe2", "space_group": "C2/m", "property": "relaxed structure and ground state", "method": {"name": "PBEsol", "program": "VASP 6.6.1", "in_general": "The crystal is relaxed with density functional theory in VASP, a plane-wave PAW code, using PBEsol, a GGA functional, with spin. DFT starts from a learned potential's guess (PET-MAD or PET-OMat) where that lies near the starting structure, and from the starting structure too where the guess goes far. A few collinear magnetic orders are tried wherever a moment survives, and the relaxation keeps the starting symmetry unless such an order lowers it. All this is at 0 K, for perfectly ordered crystals, without zero-point energy, spin–orbit coupling, a Hubbard U or long-range dispersion forces. VASP gives the energies, forces and stresses, and our own optimiser moves the atoms and the cell, with the stress corrected for the finite cutoff."}, "values": {"volume_Å3_per_atom": 15.52, "density_g_per_cm3": 11.97, "formation_energy_eV_per_atom": -0.127, "band_gap_eV": 0.0, "magnetic_order": "none"}, "structure": {"cell": {"a": 8.998, "b": 3.091, "c": 7.665, "beta": 119.12}, "sites": [["Os", "4i", 0.1536, 0, 0.2], ["Ge", "4i", 0.1437, 0, 0.5322], ["Ge", "4i", 0.3986, 0, 0.1116]], "relaxed_in": "PBEsol", "starting_structure": "a calculated one from the Materials Project", "before_relaxation": {"space_group": "C2/m", "cell": {"a": 9.001, "b": 3.114, "c": 7.716, "beta": 119.21}, "sites": [["Os", "4i", 0.1547, 0, 0.2014], ["Ge", "4i", 0.1439, 0, 0.532], ["Ge", "4i", 0.3987, 0, 0.1086]]}}, "notes_on_the_results": {"notes": ["Relaxed OsGe₂: space group C2/m, 6 atoms in the primitive cell, 15.52 Å³ per atom, 11.97 g/cm³", "Neighbours: Os has 8 Ge at 2.51 to 2.69 Å and 3 Os (1 at 2.97 and 2 at 3.09 Å). Ge1 has 3 Ge (1 at 2.39 and 2 at 2.69 Å) and 3 Os (2 at 2.51 and 1 at 2.59 Å). Ge2 has 5 Os (2 at 2.57, 1 at 2.60 and 2 at 2.69 Å) and 2 Ge at 2.83 Å.", "Formation energy: −0.127 eV per atom, from hcp Os (space group P6_3/mmc) and Ge (space group Fd-3m).", "Magnetism: no moments. No lower state came from starting with parallel spins.", "Band gap (PBEsol): none, as the valence and conduction bands overlap, by at least 0.22 eV. The density of states at the Fermi level, averaged over about 0.1 eV, is 0.15 per eV per atom."]}, "run_times": {"this_calculation": ["VASP, PBEsol single point, 4 runs (6 atoms): from 22 s (48 k-points, spin-polarised, light settings) to 65 s (525 k-points) on 16 vCPUs, summing to 2.9 min.", "The learned potential PET-OMat, finite-difference Hessian to precondition DFT's relaxation (6 atoms): 9 s on 4 vCPUs (AMD EPYC).", "VASP, PBEsol relaxation (6 atoms, 240 k-points, 4 steps): 1.7 min on 16 vCPUs (AMD EPYC).", "VASP, PBEsol single point with band energies (6 atoms, 525 k-points, bands at 1,503 k-points): 6.6 min on 16 vCPUs (AMD EPYC).", "Together these used 3.0 vCPU-hours."]}}